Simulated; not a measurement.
{"formula": "Cs3NaBe2Cl8", "space_group": "P-3m1", "property": "band gap", "method": {"name": "HSE06, without phonons or spin–orbit coupling, but for the values that name the coupling", "program": "dft"}, "values": {"band_gap_eV": 6.88, "gap_type": "indirect", "valence_top_at": "K", "conduction_bottom_at": "Γ", "least_direct_gap_eV": 6.97, "least_direct_gap_at": "Γ", "band_gap_with_spin_orbit_eV": 6.88}, "structure": {"cell": {"a": 7.037, "c": 9.193}, "sites": [["Cs", "1a", 0, 0, 0], ["Cs", "2d", "1/3", "2/3", 0.347], ["Na", "1b", 0, 0, 0.5], ["Be", "2d", "1/3", "2/3", 0.7677], ["Cl", "2d", "1/3", "2/3", 0.9818], ["Cl", "6i", 0.1767, 0.8233, 0.6851]], "relaxed_in": "r²SCAN+rVV10", "starting_structure": "a calculated one, made by putting other elements into a structure from the Materials Project or the Crystallography Open Database and relaxing it with the learned potential PET-OMat"}, "ground_state": {"method": "r²SCAN+rVV10", "program": "dft", "energy_above_hull_meV_per_atom": 11, "band_gap_eV": 6.17, "magnetic_order": "none"}, "notes_on_the_results": {"notes": ["Spin–orbit coupling doesn't change the gap in r²SCAN on this structure, and so is taken not to change HSE06's."], "on_the_method": {"known_error": "In our tests on 19 halides to which it gave over 6 eV, HSE06 was 2 eV narrower than the measured gap on average."}}, "run_times": {"this_property": ["HSE06 single point with band energies (14 atoms, 18 k-points, bands at 2 k-points): 17 s on 16 vCPUs (Intel Xeon).", "r²SCAN single point, 2 runs (14 atoms): 5 s (36 k-points) and 9 s (108 k-points) on 4 vCPUs (AMD EPYC).", "r²SCAN single point with band energies, 2 runs (14 atoms, 36 k-points): 5 s (bands at 6 k-points) and 10 s (bands at 25 k-points) on 4 vCPUs (AMD EPYC).", "r²SCAN+SOC single point with band energies (14 atoms, 36 k-points, with a search for the band edges over many further k-points): 19 s on 16 vCPUs (Intel Xeon).", "Together these used 12 vCPU-minutes.", "Of these, the runs added for a study of the band edges with spin–orbit coupling (methods run: r²SCAN, r²SCAN+SOC) used 7.0 vCPU-minutes.", "A calculation may also rest on runs that weren't added for it."]}}